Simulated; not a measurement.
{"formula": "Ca2HgOsO6", "space_group": "R3", "property": "relaxed structure and formation energy", "method": {"name": "r²SCAN", "program": "dft", "known_error": "On oxides and halides in our tests, it missed measured formation enthalpies by 0.07 eV per atom and volumes by 1% on average. Its competing phases and elements may have used any of our builds. Put on one zero, their energies agreed within 0.13 meV per atom in nine of ten, but about one magnetic run in fifty ended in another state."}, "notes": ["A learned potential took the relaxation's first steps, and DFT finished it. No distortion of lower symmetry was looked for, except any that an order of spins or orbitals brings, so the crystal may be unstable against one.", "The values with spin–orbit coupling rest on a further run, with no atom moved and the spins started along c. All the others leave it out.", "The hull is built from a list of measured and predicted phases of these elements, in the same method. Most of those were relaxed by a learned potential and then loosely by DFT, which in a few left the potential's cell as it was.", "In our tests the cohesive energies of 22 transition metals missed by 0.4 eV per atom on average, and a compound carries its elements' errors in proportion.", "A label such as Ca1 counts that element's sites, in the structure's order.", "Our list of phases has no other structure of this formula, so none was compared.", "Its gap is called direct or indirect in the zone of the magnetic cell, which is twice as large as the crystal's primitive cell and folds its bands.", "The magnetic orders were compared without spin–orbit coupling, which is strong on Os, and can change which is lowest.", "r²SCAN can choose the wrong magnetic order, or give one to a crystal that really has none."], "caution": "Some of these results are doubtful; see the notes after them.", "structure": {"cell": {"a": 5.698, "c": 15.478}, "sites": [["Ca", "3a", 0, 0, 0], ["Ca", "3a", 0, 0, 0.485], ["Hg", "3a", 0, 0, 0.2273], ["Os", "3a", 0, 0, 0.7991], ["O", "9b", 0, 0.2843, 0.7406], ["O", "9b", 0.0762, 0.6829, 0.5501]], "relaxed_in": "r²SCAN", "before_relaxation": {"source": "a calculated one from the Alexandria database", "space_group": "R3", "cell": {"a": 5.8, "c": 15.712}, "sites": [["Ca", "3a", 0, 0, 0], ["Ca", "3a", 0, 0, 0.483], ["Hg", "3a", 0, 0, 0.2236], ["Os", "3a", 0, 0, 0.802], ["O", "9b", 0.0074, 0.2853, 0.7429], ["O", "9b", 0.0902, 0.6993, 0.5496]]}}, "values": {"formation_energy_eV_per_atom": -1.862, "energy_above_hull_meV_per_atom": 47, "cohesive_energy_eV_per_atom": 4.84, "band_gap_eV": 0.26, "gap_is_direct": false, "least_direct_gap_eV": 0.35, "density_g_per_cm3": 6.49, "volume_Å3_per_atom": 14.51, "magnetic_order": "antiferromagnetic", "kind_of_order_is_decided_in_this_method": false, "net_moment_μB_per_formula_unit": 0.0, "formation_energy_with_spin_orbit_eV_per_atom": -1.865, "band_gap_with_spin_orbit_eV": 0.19, "dimensions_of_bonding": 3, "is_polar": true, "nearest_neighbours_Å": {"Os–O": 1.86, "Hg–O": 2.19, "Ca–O": 2.29}, "neighbours": {"Ca1": "6 O at 2.35 Å [CaO₆ octahedron, angles 68 to 100°]", "Ca2": "6 O (3 at 2.29 and 3 at 2.38 Å)", "Hg": "3 O at 2.19 Å [HgO₃ trigonal plane]", "Os": "6 O (3 at 1.86 and 3 at 2.00 Å) [OsO₆ octahedron, angles 82 to 98°]", "O1": "1 Os at 1.86 Å and 2 Ca at 2.35 and 2.38 Å", "O2": "1 Os at 2.00 Å, 1 Hg at 2.19 Å and 2 Ca at 2.29 and 2.35 Å"}, "shortest_distances_of_other_pairs_Å": {"Ca–Os": 3.11, "Ca–Hg": 3.49, "Hg–Os": 3.6}, "lowest_mixture_of_other_formulas": [{"formula": "CaOsO4", "space_group": "P2_1/c", "share_of_atoms": 0.6, "formation_energy_eV_per_atom": -1.901, "structure_is_by_analogy": true}, {"formula": "CaHgO2", "space_group": "R-3m", "share_of_atoms": 0.4, "formation_energy_eV_per_atom": -1.921, "structure_is_from": "the Materials Project"}], "energy_above_that_mixture_meV_per_atom": 47}, "notes_on_the_results": {"notes": ["Through its 6 O, Ca1 shares a face with 1 Os, and corners with 6 Ca (Ca–O–Ca 117 to 137°), 3 Hg and 3 Os. Through its 6 O, Ca2 shares edges with 3 Os, and corners with 6 Ca (Ca–O–Ca 117 to 137°) and 3 Hg. Through its 3 O, Hg shares corners with 6 Ca and 3 Os. Through its 6 O, Os shares a face with 1 Ca, edges with 3 Ca, and corners with 3 Ca and 3 Hg.", "The formation energy is relative to fcc Ca, solid Hg, hcp Os and O₂ molecules.", "The magnetic order is undecided, since the states that were compared may fill their orbitals differently.", "In its magnetic order, a distortion strains the crystal by up to 0.7% and shifts atoms by up to 0.06 Å, which is averaged out in the structure that is given. Before that averaging, Os has 6 O at 1.84 to 2.01 Å.", "Spin–orbit coupling changes the gap by at most a third, and on average narrows the direct gaps by under a third of the least one, so the bands are taken not to be inverted by it.", "Without a U, the gap in r²SCAN of a compound with moments on an open d shell can be several times too narrow."]}, "run_times": {"relaxation_and_ground_state": ["The learned potential PET-MAD, first guess at the structure, which DFT may not use (10 atoms): 9 s on 4 vCPUs (AMD EPYC).", "r²SCAN single point, 5 runs (10 atoms): from 18 s (6×6×6 k-mesh, light settings) to 33 s (6×6×6 k-mesh, spin-polarised, light settings) on 4 vCPUs (Intel Xeon), summing to 2.0 min.", "r²SCAN single point, 12 runs (spin-polarised): from 10 s (10 atoms, 9×9×9 k-mesh) to 80 s (40 atoms, 64 k-points, light settings) on 16 vCPUs, summing to 7.5 min.", "r²SCAN relaxation, 6 runs: from 7 s (10 atoms, 320 k-points, 7 steps) to 5.8 min (40 atoms, 72 k-points, spin-polarised, 12 steps) on 16 vCPUs, summing to 16 min.", "r²SCAN single point with band energies, 4 runs (20 atoms, spin-polarised): from 35 s (48 k-points, bands at 15 k-points) to 5.2 min (256 k-points, bands at 251 k-points) on 16 vCPUs (Intel Xeon), summing to 11 min.", "r²SCAN+SOC single point with band energies, 2 runs (20 atoms, 48 k-points): 1.8 min (bands at 15 k-points) and 2.1 min (with a search for the band edges over many further k-points) on 16 vCPUs (Intel Xeon).", "Together these used 10 vCPU-hours."]}}